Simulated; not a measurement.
{"formula": "C11H13N5NiOS4", "space_group": "P2_1", "property": "refractive index and optical absorption", "method": {"name": "r²SCAN+rVV10 by independent particles, moved to HSE06's gap, without excitons, local fields, phonons or spin–orbit coupling", "program": "dft", "known_error": "In our tests on three crystals of molecules or rare-gas atoms the refractive index was 6 to 9% too high, partly because their relaxed cells are denser than the measured ones."}, "notes": ["The onsets rest on HSE06's gap, which is too narrow in such crystals, and leave out excitons, which lower a real edge and so take back much of that error, or reverse it. In our two tests, that gap lay 0.3 and 0.4 eV above the measured edge of absorption.", "Coordinates of k are in the reciprocal axes of the conventional cell."], "caution": "Some of these results are doubtful; see the notes after them.", "values": {"refractive_index_at_long_wavelengths": 2.09, "electronic_permittivity": 4.37, "refractive_index_at_589_nm": 2.79, "refractive_index_at_589_nm_by_polarisation": {"along a": 1.89, "perpendicular to the ab plane": 2.89, "along b": 3.38}, "birefringence_at_long_wavelengths": 0.703, "birefringence_at_589_nm": 1.487, "abbe_number": null, "onset_of_direct_absorption_at_1_per_μm_eV": 2.19, "onset_above_band_gap_eV": 0.02, "onset_of_direct_absorption_at_10_per_μm_eV": 2.2, "direct_absorption_at_589_nm_per_μm": 0, "efficiency_of_an_ideal_solar_cell_0.5_μm_thick_by_direct_absorption_percent": 18.1}, "structure": {"cell": {"a": 6.475, "b": 9.875, "c": 12.609, "beta": 107.97}, "sites": [["Ni", "2a", 0.1738, 0.0005, 0.3794], ["C", "2a", 0.0186, 0.4087, 0.0877], ["C", "2a", 0.067, 0.4876, 0.1818], ["C", "2a", 0.0706, 0.2137, 0.1912], ["C", "2a", 0.1274, 0.2907, 0.2923], ["C", "2a", 0.232, 0.7089, 0.4731], ["C", "2a", 0.2891, 0.7935, 0.5694], ["C", "2a", 0.3035, 0.519, 0.5839], ["C", "2a", 0.3598, 0.5962, 0.679], ["C", "2a", 0.4596, 0.0248, 0.8284], ["C", "2a", 0.4937, 0.2657, 0.8627], ["C", "2a", 0.5412, 0.6104, 0.9903], ["O", "2a", 0.4373, 0.9036, 0.8492], ["N", "2a", 0.0191, 0.2727, 0.0917], ["N", "2a", 0.1214, 0.4266, 0.2826], ["N", "2a", 0.24, 0.575, 0.4815], ["N", "2a", 0.3517, 0.7327, 0.67], ["N", "2a", 0.4677, 0.1283, 0.8972], ["H", "2a", -0.0208, 0.4556, 0.0061], ["H", "2a", 0.066, 0.5971, 0.1817], ["H", "2a", 0.1634, 0.485, 0.3573], ["H", "2a", 0.3567, 0.3279, 0.8671], ["H", "2a", 0.3081, 0.4096, 0.5884], ["H", "2a", 0.3893, 0.6464, 0.9314], ["H", "2a", 0.3912, 0.7946, 0.7414], ["H", "2a", 0.4114, 0.5542, 0.762], ["H", "2a", 0.4721, 0.057, 0.7474], ["H", "2a", 0.4364, 0.0035, 0.0228], ["H", "2a", 0.3243, 0.169, 0.0216], ["H", "2a", 0.5008, 0.2655, 0.7774], ["H", "2a", 0.3553, 0.8082, 0.0824], ["S", "2a", 0.0722, 0.0393, 0.2024], ["S", "2a", 0.1504, 0.7864, 0.3441], ["S", "2a", 0.2006, 0.2136, 0.4189], ["S", "2a", 0.2765, 0.9644, 0.556]], "relaxed_in": "r²SCAN+rVV10", "starting_structure": "a measured one from the Crystallography Open Database"}, "ground_state": {"method": "r²SCAN+rVV10", "program": "dft", "energy_above_hull_meV_per_atom": 189, "magnetic_order": "none"}, "notes_on_the_results": {"notes": ["Every transition is moved up by 0.94 eV, which makes the least direct gap 2.19 eV, as in HSE06. That is also its band gap, to within 0.02 eV.", "The transition across r²SCAN+rVV10's least direct gap, at a point near k = (0.36, 0, −0.64), is weak: its Kane energy 2|p|²/m is 0.47 eV, as a mean over polarisations. That is summed over the 2 transitions within about 0.03 eV of the lowest. The first transition at that point whose mean Kane energy is 1 eV or more lies 2.65 eV higher. But absorption is strong just above that gap, so the transition across the least direct gap doesn't describe the edge.", "Up to 9 eV, the mean ε₂, smoothed by 0.1 eV, has 5 peaks, of which the lowest in energy and the most prominent are 6.3 at 2.3 eV, 4.1 at 4.5 eV, 4.9 at 5.6 eV and 2.8 at 6.7 eV.", "The mean index doesn't rise from 656 nm to 486, where it is 2.42 and 1.63, so it has no Abbe number.", "Sunlight (AM1.5G) offers 11.2 mA/cm² above the band gap of 2.17 eV, of which a film 500 nm thick on a mirror, with no reflection at its front, absorbs 10.5. With only the radiative loss of a perfect absorber with that gap, a film's efficiency would be 18.1%.", "If this gap lies between the filled and the empty d levels of Ni, HSE06 may overstate it, since in pyrite it sets such levels over 1 eV farther apart than GW does (Zhang and Jiang, 2021, Front. Chem. 9, 747972). The onsets would then be too high, and the index too low.", "The remaining notes are on the crystal's structure and ground state.", "Its volume ends 5% smaller than in the measured structure from which it began. The calculation leaves out thermal and zero-point expansion.", "In our tests on crystals of molecules, so narrow a gap in r²SCAN+rVV10 was typically 40 to 50% narrower than HSE06's."]}, "run_times": {"this_property": ["HSE06 single point with band energies (70 atoms, 18 k-points, bands at 8 k-points): 45 s on 32 vCPUs (AMD EPYC).", "r²SCAN+rVV10 single point with independent-particle optics (70 atoms, 24 k-points, 12-point k-mesh for the optics, 319 bands, k·p interpolation between the k-points): 1.7 min on 16 vCPUs (Intel Xeon).", "r²SCAN+rVV10 single point with independent-particle optics (70 atoms, 24 k-points, 1 k-point for the optics, 95 empty bands): 86 s on 16 vCPUs (Intel Xeon).", "Together these used 74 vCPU-minutes."]}}